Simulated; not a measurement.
{"formula": "Ag2MnGeTe4", "space_group": "I-42m", "property": "magnetocrystalline anisotropy and orbital moments", "method": {"name": "r²SCAN with spin–orbit coupling, in the projected form, by second variation", "program": "dft", "known_error": "On insulators with first-row d³ or high-spin d⁵ ions in our tests, it missed the measured anisotropy by up to 0.35 meV per magnetic atom. On eight of those in the DFT code, second variation missed by up to 0.13 meV, which was half of that crystal's measured value, and gave the wrong sign for one with a tiny anisotropy. r²SCAN has no unique form for spins that can tilt. On 60 random magnets with small cells, in the DFT code but with older PAW data and coarser k-meshes, the spin–orbit part in its multicollinear form, which we trust less, differed from the projected form's by a median of 21%, and had the other sign for 6. In the projected form, second variation came within 10% of self-consistent runs for 56 of the 58 of those that had both."}, "notes": ["These values belong to the calculated collinear order, which may well not be the real one, and another order would have others.", "In the calculated order, spins are opposed in half of the Mn–Mn pairs at 6.23 Å and in half at 7.72 Å. The real crystal's pattern can be another.", "The anisotropy is for 0 K, and includes the dipolar energy. We haven't tested the orbital moments against measurements.", "The remaining notes are on the crystal's structure and ground state.", "The ground state's band edges weren't searched for again with spin–orbit coupling, so its gap with that may be too wide. The ground state's two gaps alone don't show whether spin–orbit coupling has inverted the bands.", "r²SCAN+rVV10 can choose the wrong magnetic order, or give one to a crystal that really has none."], "caution": "Some of these results are doubtful; see the notes after them.", "structure": {"cell": {"a": 6.229, "c": 12.689}, "sites": [["Ag", "4d", 0, 0.5, 0.25], ["Mn", "2a", 0, 0, 0], ["Ge", "2b", 0, 0, 0.5], ["Te", "8i", 0.241, 0.241, 0.3794]], "relaxed_in": "r²SCAN+rVV10", "starting_structure": "a calculated one from the Materials Project"}, "values": {"anisotropy_constant_MJ_per_m3": 0.032, "anisotropy_energy_meV_per_magnetic_atom": 0.05, "easy_axis": "[0 −0.09 1]", "hard_axis": "[0 1 0.02]", "direction_is_clear_of_the_known_error": false, "orbital_moments_μB": {"spins along [0 −0.09 1]": {"Mn": 0.033}, "spins along a": {"Mn": 0.022}}}, "ground_state": {"method": "r²SCAN+rVV10", "program": "dft", "energy_above_hull_meV_per_atom": 39, "magnetic_order": "antiferromagnetic"}, "notes_on_the_results": {"notes": ["Spin–orbit coupling is added to the collinear state by second variation. In r²SCAN the spin moments within atomic spheres are Mn ±4.36 μB. Without spin–orbit coupling, and on a rough k-mesh, the gap is about 0.3 eV.", "The easiest direction comes out as [0 −0.09 1]. Spins along a cost 0.050 meV per magnetic atom more, and along [0 1 0.02], the hardest, 0.462. The barrier between the first two is K = 0.0322 MJ/m³, to within about 0.0054 from the k-points and their smearing. K is less than semilocal functionals usually miss by in an insulator, so which direction is easier isn't settled. The order has less symmetry than the crystal, and this is for the domain whose spins are reversed by the shortest step along b and kept by that along a.", "In meV per magnetic atom, the energy along a less that along [0 −0.09 1] is made of +0.061 from spin–orbit coupling in second variation and −0.011 from the dipolar fields between the atoms (without a sample's shape). Half the change in each element's spin–orbit energy is Ag +0.011, Mn +0.269, Ge −0.006, Te −0.224. That splits what two elements cause together equally between them, and would add up to the first part if second order were exact.", "Orbital moments are means over a site's atoms, projected on orthogonalised (Löwdin) atomic orbitals, in second variation, and positive where parallel to the atom's spin.", "The elements' parts nearly cancel, so second variation may be far off a self-consistent result.", "The dipolar part is summed over the spin density of the run without spin–orbit coupling. It leaves out each atom's field on itself, taking an atom to be all the points that lie nearest to it. With touching spheres as the atoms, it would be −0.009 meV per magnetic atom, in place of −0.011.", "In its projected form, r²SCAN sees the spin density only along the direction that is being tested, so a tilt of the spins away from that direction has no exchange field.", "The finest k-mesh has 240 points, with a smearing of 0.05 eV. The directions are compared by their free energies at that smearing. The PAW data and the cutoff, of 528 eV, are the defaults of the DFT code.", "The remaining notes are on the crystal's structure and ground state.", "Calculated moments can open a gap as narrow as this crystal's in one that is really a metal, as r²SCAN's do in TaSe₂, though a real gap may also be wider."]}, "run_times": {"this_property": ["r²SCAN single point (16 atoms, 30 k-points, spin-polarised): 30 s on 8 vCPUs (Intel Xeon).", "NumPy and SciPy, dipolar sum over the spin density: 9 s on 8 vCPUs (Intel Xeon).", "r²SCAN single point with force-theorem magnetic anisotropy, continued from the converged state, 2 runs (16 atoms, 30 k-points, spin-polarised): 2.4 min and 7.1 min (240-point k-mesh for the non-self-consistent bands) on 8 vCPUs (Intel Xeon).", "Together these used 81 vCPU-minutes."]}}